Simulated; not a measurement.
{"formula": "Ca2Ni3CuGa4", "space_group": "P-4m2", "property": "optical response and colour of a metal", "method": {"name": "r²SCAN", "program": "dft", "known_error": "In our tests on 21 metals, its reflectance near 633 nm missed the measured one by 4 percentage points in the median, but by 19 to 28 in copper, TiN and AuAl₂, and in an earlier test by 38 in VN."}, "notes": ["The spectrum is that of independent particles, without local fields or spin–orbit coupling. The free electrons' damping isn't calculated, but taken as 0.1 eV. The transitions between bands are smeared by 0.1 eV, and their lifetimes, which would smooth peaks and dips, are left out.", "A reflectance is a flat surface's at normal incidence, and the colour is that of its mirror reflection in daylight. They and ε are means over polarisations. The film is free-standing and has that mean ε, and the sunlight is AM1.5G. The sphere is far smaller than the wavelength, and a value for a range is a mean over photon energy.", "The lowest plasmon is taken as the first energy at which ε₁ rises through zero with an ε₂ under 2, or under 5 if that zero is sharp. The strongest peak of energy loss can lie far higher. Over 8 eV ε₁ often grazes zero, so the plasmon can be many eV wide, and another zero could have counted. Its energy hasn't been tested against measurement."], "structure": {"cell": {"a": 4.216, "c": 9.389}, "sites": [["Ca", "2g", 0, 0.5, 0.2455], ["Ni", "1a", 0, 0, 0], ["Ni", "2g", 0, 0.5, 0.6249], ["Cu", "1b", 0.5, 0.5, 0], ["Ga", "1c", 0.5, 0.5, 0.5], ["Ga", "1d", 0, 0, 0.5], ["Ga", "2g", 0, 0.5, 0.8755]], "relaxed_in": "r²SCAN", "starting_structure": "a calculated one from the Alexandria database"}, "values": {"unscreened_plasma_energy_of_free_electrons_eV": 4.93, "least_unscreened_plasma_energy_over_polarisations_eV": 3.9, "polarisation_of_plasmon_and_onset": "across c", "lowest_plasmon_eV": 13.09, "interband_onset_eV": null, "reflectance_percent": {"450 nm": 56, "550 nm": 63, "633 nm": 62, "650 nm": 62}, "permittivity_at_633_nm": {"ε1": -8.0, "ε2": 14}, "interband_ε2": {"0.5 eV": 103, "0.75 eV": 63, "1 eV": 35, "1.25 eV": 22, "1.5 eV": 16, "2 eV": 14, "3 eV": 7.6, "5 eV": 5.6}, "plasmonic_quality_−ε1/ε2_at_633_nm": 0.57, "colour_CIELAB": {"L*": 83, "a*": -3, "b*": 5, "C*": 6}, "sunlight_absorbed_by_an_opaque_piece_percent": 30, "daylight_through_a_10_nm_film_percent": 31, "width_of_hyperbolic_range_eV": 0.0, "absorption_of_a_small_sphere_in_water_um2_per_um3": {"400 to 700 nm": 25, "700 to 1350 nm": 4.6}, "mean_interband_ε2_from_800_to_2500_nm": 42}, "ground_state": {"method": "r²SCAN", "program": "dft", "energy_above_hull_meV_per_atom": 51, "magnetic_order": "none"}, "notes_on_the_results": {"notes": ["The free electrons' plasma energy is 4.93 eV (5.4 across c and 3.9 along c). The plasmon is given for light polarised across c, where the crystal conducts best. With the transitions between bands, the lowest plasmon lies at 13.09 eV, where that polarisation's ε₁ rises through zero and ε₂, with the free electrons' part, is 0.74.", "For light polarised across c, the ε₂ of the transitions between bands is already over 1 at 0.3 eV, the lowest energy that is looked at, so no onset is given. A clear window, in which it stays under 1 just above the plasmon, is looked for only where the plasmon lies under 5 eV.", "At 633 nm, by axis, ε is −5.2 + 14i across c and −14 + 14i along c. Depending on the polarisation, it reflects 57% across c and 71% along c, a contrast of 15 points by the unrounded values.", "The absorption of a small sphere of it in water has no strong, clear peak between 0.5 and 5 eV, but rises to 78 μm² per μm³ by 5 eV. The sphere's plasmon needs ε₁ near −3.5 and a small ε₂.", "From 6.28 eV to 6.35 eV, ε₁ is negative for one polarisation and positive for another. But to count as hyperbolic it has to be larger in size than ε₂ in both, and no such range is 0.05 eV wide. Within that stretch it comes nearest at 6.32 eV, where ε is −1.1 + 5.1i across c and 0.03 + 4.6i along c."]}, "run_times": {"this_property": ["r²SCAN single point with independent-particle optics (10 atoms, 384 k-points, 192-point k-mesh for the optics, 152 bands, k·p interpolation between the k-points): 1.9 min on 4 vCPUs (AMD EPYC)."]}}